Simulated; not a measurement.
{"formula": "MgPdPtAl", "space_group": "F-43m", "property": "Bader charges", "method": {"name": "r²SCAN, with Bader's analysis of the density", "program": "our DFT code", "known_error": "In our tests on over 100 crystals, our DFT code's and VASP's mean charges of an element differed by 0.01 e in the median, and by about 0.3 e at most, in perchlorates, where our DFT code's match a calculation with all the electrons."}, "notes": ["A Bader charge is not an oxidation state: in a salt it's usually smaller, and in an alloy it also counts how the atoms share the space.", "Our own script averages the atoms' charges, and gives any maximum of the density on a bond between two like atoms of a non-metal or metalloid to those atoms.", "Electrons between the atoms, as in an electride, count as an atom's unless the density has a maximum there.", "The values leave out spin–orbit coupling."], "values": {"mean_charges_e": {"Mg": 1.63, "Pd": -1.23, "Pt": -2.27, "Al": 1.87}, "mean_basin_volumes_Å3": {"Mg": 5.0, "Pd": 20.9, "Pt": 26.7, "Al": 6.6}}, "structure": {"cell": {"a": 6.186}, "sites": [["Mg", "4a", 0, 0, 0], ["Pd", "4c", 0.25, 0.25, 0.25], ["Pt", "4d", 0.75, 0.75, 0.75], ["Al", "4b", 0.5, 0.5, 0.5]], "relaxed_in": "r²SCAN", "starting_structure": "a calculated one from the Open Quantum Materials Database"}, "ground_state": {"method": "r²SCAN", "program": "our DFT code", "energy_above_hull_meV_per_atom": 0, "magnetic_order": "none"}, "run_times": {"this_property": ["Our DFT code, r²SCAN single point with Bader charges (4 atoms, 15×15×15 k-mesh): 15 s on 4 vCPUs (AMD EPYC)."]}}